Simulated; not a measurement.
{"formula": "Pd3Au2B", "space_group": "Immm", "property": "electric field gradients and quadrupole couplings", "method": {"name": "r²SCAN", "program": "our DFT code", "known_error": "These runs use's own PAW data, which differ from the ground state's."}, "notes": ["The gradients are for atoms at rest. Vzz is the tensor's principal value of largest size. A coupling is the size of eQVzz/h, for the isotope's tabulated quadrupole moment Q (Stone, IAEA, INDC(NDS)-0833, 2021). A site's number counts its element's sites in the structure's order.", "Spin–orbit coupling is left out, which can move the gradients at and beside Au. In our tests it moved some heavy elements' by next to nothing, and Bi's in Bi₂Se₃ by over half."], "caution": "Some of these results are doubtful; see the notes after them.", "values": {"sites": {"Pd1": {"Vzz_1e21_V_per_m2": 4.32, "asymmetry": 0.37, "isotope": "105Pd", "quadrupole_coupling_size_MHz": 69.0, "highest_NQR_line_MHz": 20.2}, "Pd2": {"Vzz_1e21_V_per_m2": -3.72, "asymmetry": 0.76, "isotope": "105Pd", "quadrupole_coupling_size_MHz": 59.4, "highest_NQR_line_MHz": 16.3}, "Au": {"Vzz_1e21_V_per_m2": -1.51, "asymmetry": 0.26, "Vzz_axis": "along c (towards a neighbouring Pd)", "isotope": "197Au", "quadrupole_coupling_size_MHz": 19.9, "highest_NQR_line_MHz": 10.1}, "B": {"Vzz_1e21_V_per_m2": 0.17, "asymmetry": 0.92, "isotope": "11B", "quadrupole_coupling_size_MHz": 0.171, "highest_NQR_line_MHz": 0.097}}}, "structure": {"cell": {"a": 2.957, "b": 4.215, "c": 14.227}, "sites": [["Pd", "2a", 0, 0, 0], ["Pd", "4i", 0, 0, 0.3974], ["Au", "4i", 0, 0, 0.2], ["B", "2d", 0.5, 0, 0.5]], "relaxed_in": "r²SCAN", "starting_structure": "a calculated one from the Alexandria database"}, "ground_state": {"method": "r²SCAN", "program": "our DFT code", "energy_above_hull_meV_per_atom": 23, "magnetic_order": "none"}, "notes_on_the_results": {"notes": ["By Löwdin's projections in our DFT code, Au's d orbitals hold 9.77 electrons, and dxy + dx²−y² − (dxz + dyz)/2 − dz² is 0.00, with z along the axis of Vzz. These counts move charge from anions to cations, so they compare only between sites with like neighbours, and to about 0.03 electron. A positive imbalance makes Vzz more positive, but uneven p orbitals, which aren't counted, often outweigh it.", "The gradient at Pd1 and Pd2 is what is left of large parts that cancel. In our repeats of gradients over 0.3 × 10²¹ V/m² that passed our other checks, our DFT code's and VASP's sizes differed by over a quarter at 3 of 36 sites of Pd.", "The gradient at Au is less sure than the known error says. Those of linear gold(I) were 11 to 38% too small, and those of square-planar gold(III) up to 1.9 mm/s off, most of all where the measured one is near zero.", "At Pd1, Pd2 and B, a coarser mesh of k-points may change the gradient by up to a quarter, or by 0.04 × 10²¹ V/m² where it is small.", "Where the asymmetry is near 1, Vzz's sign and axis say little."]}, "run_times": {"this_property": ["Our DFT code, r²SCAN single point with electric field gradients (6 atoms, 4,480 k-points): 68 s on 4 vCPUs (Intel Xeon).", "Our DFT code, r²SCAN single point with electric field gradients on a coarser k-mesh as a check (6 atoms, 2,592 k-points): 40 s on 4 vCPUs (Intel Xeon).", "Our DFT code, r²SCAN single point (6 atoms, 960 k-points): 24 s on 4 vCPUs (AMD EPYC).", "Together these used 8.8 vCPU-minutes."]}}